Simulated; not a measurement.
{"formula": "PdAm(IO3)4", "space_group": "P1", "property": "a calculation that gave no result", "of": {"calculation": "a fit to the energies of spin orders", "settings": {"transition": "Curie"}}, "method": {"name": "a fit to the energies of spin orders, for the crystal as relaxed in r²SCAN", "program": "The DFT code for the ground state"}, "notes": ["The remaining notes are on the crystal's structure and ground state.", "Nearly all the compounds of Am from which the hull is built are copies of like elements' compounds, so a missing competing phase is likelier than usual.", "A partly filled 5f shell has several states in r²SCAN, and a calculation can end in one that is up to 0.1 eV per atom above the lowest, with another gap and another ranking of the magnetic orders. In our tests against measurement, r²SCAN bound trivalent americium too weakly, by about 0.8 eV for each Am atom, and tetravalent by 0.4. So it can make americium divalent where it really isn't.", "The ground state's moments on americium are the spins alone, without the orbital moments that spin–orbit coupling brings. In trivalent americium, the usual kind, the orbital moment cancels the spin, so americium may really have no moment.", "r²SCAN puts the filled 5f levels of americium too high and the empty ones too low, so the real gap may be much wider than r²SCAN's, as it was by 1.5 to 2 eV in our tests of three dioxides.", "r²SCAN can choose the wrong magnetic order, or give one to a crystal that really has none."], "structure": {"cell": {"a": 5.658, "b": 7.367, "c": 8.211, "alpha": 108.93, "beta": 94.27, "gamma": 112.56}, "sites": [["Pd", "1a", -0.0177, -0.0017, 0.0061], ["Am", "1a", 0.8065, 1.0025, 0.5278], ["I", "1a", 0.0711, 0.6201, 0.7202], ["I", "1a", 0.101, 0.713, 0.2507], ["I", "1a", 0.3936, 0.3564, 0.369], ["I", "1a", 0.4852, 0.2943, 0.8495], ["O", "1a", 0.0845, 0.2801, 0.2226], ["O", "1a", 0.1267, 0.1411, 0.8158], ["O", "1a", 0.1328, 0.5702, 0.9179], ["O", "1a", 0.2505, 0.2813, 0.5439], ["O", "1a", 0.4223, 0.9405, 0.3223], ["O", "1a", 0.4568, 0.636, 0.4557], ["O", "1a", 0.56, 0.0681, 0.757], ["O", "1a", 0.589, 0.3613, 0.0833], ["O", "1a", 0.8125, 0.3564, 0.5797], ["O", "1a", 0.8293, 0.7241, 0.777], ["O", "1a", 0.9091, 0.8506, 0.2029], ["O", "1a", 1.0029, 0.7419, 0.4624]], "relaxed_in": "r²SCAN", "starting_structure": "a guess, made by putting other elements into another crystal's structure, with its cell estimated from like compounds, by learned potentials and a fit to DFT's volumes"}, "ground_state": {"method": "r²SCAN", "program": "dft", "energy_above_hull_meV_per_atom": 73, "magnetic_order": "ferromagnetic"}, "notes_on_the_results": {"notes": ["The calculation in r²SCAN gave no ordering temperature. The couplings were to be fitted to the energies of collinear orders. 18 runs were made, in cells of up to 36 atoms, of which 5 are left out, for moments that changed their sizes or directions. The k-meshes have 32 to 72 points. That leaves too few to fix the couplings, so there are no values. Spins that turn over or change size with their order don't follow a Heisenberg model.", "The remaining notes are on the crystal's structure and ground state.", "One compound that might be among its lowest competing phases, AmI₃O₉ (space group P2_1/c, with 52 atoms in its primitive cell), went uncalculated, so the energy above the hull may be too low."]}, "run_times": {"this_calculation": ["r²SCAN single point, 18 runs (spin-polarised): from 64 s (18 atoms, 72 k-points) to 12 min (36 atoms, 40 k-points) on 16 vCPUs, summing to 94 min."]}}